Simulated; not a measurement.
{"formula": "SiBiP", "space_group": "Pc", "property": "optical response and colour of a metal", "method": {"name": "r²SCAN+rVV10", "program": "dft", "known_error": "In our tests on 21 metals, its reflectance near 633 nm missed the measured one by 4 percentage points in the median, but by 19 to 28 in copper, TiN and AuAl₂, and in an earlier test by 38 in VN."}, "notes": ["The spectrum is that of independent particles, without local fields or spin–orbit coupling. The free electrons' damping isn't calculated, but taken as 0.1 eV. The transitions between bands are smeared by 0.1 eV, and their lifetimes, which would smooth peaks and dips, are left out.", "A reflectance is a flat surface's at normal incidence, and the colour is that of its mirror reflection in daylight. They and ε are means over polarisations. The film is free-standing and has that mean ε, and the sunlight is AM1.5G. The sphere is far smaller than the wavelength, and a value for a range is a mean over photon energy. The dip is the lowest clear local minimum from 390 to 750 nm, and its place is only rough.", "Local fields would change ε most for light polarised perpendicular to its layers.", "The lowest plasmon is taken as the first energy at which ε₁ rises through zero with an ε₂ under 2, or under 5 if that zero is sharp. The strongest peak of energy loss can lie far higher."], "values": {"unscreened_plasma_energy_of_free_electrons_eV": 5.1, "least_unscreened_plasma_energy_over_polarisations_eV": 0.35, "polarisation_of_plasmon_and_onset": "in the direction in which the crystal conducts best", "lowest_plasmon_eV": 1.82, "interband_onset_eV": null, "width_of_clear_window_above_plasmon_eV": 0.0, "reflectance_percent": {"450 nm": 42, "550 nm": 36, "633 nm": 30, "650 nm": 29}, "permittivity_at_633_nm": {"ε1": 9.8, "ε2": 4.1}, "dip_in_reflectance": {"wavelength_nm": 660, "reflectance_percent": 29}, "interband_ε2": {"0.5 eV": 1.6, "0.75 eV": 0.99, "1 eV": 1.3, "1.25 eV": 1.2, "1.5 eV": 1.8, "2 eV": 4.3, "3 eV": 14, "5 eV": 15}, "colour_CIELAB": {"L*": 66, "a*": -1, "b*": -7, "C*": 7}, "sunlight_absorbed_by_an_opaque_piece_percent": 51, "daylight_through_a_10_nm_film_percent": 46, "width_of_hyperbolic_range_eV": 1.33, "absorption_of_a_small_sphere_in_water_um2_per_um3": {"400 to 700 nm": 10, "700 to 1350 nm": 11}, "mean_interband_ε2_from_800_to_2500_nm": 1.3}, "structure": {"cell": {"a": 7.135, "b": 3.454, "c": 6.045, "beta": 89.67}, "sites": [["Si", "2a", 0, 0.2374, 0], ["Bi", "2a", 0.3803, 0.1828, -0.0052], ["P", "2a", 0.8552, 0.2615, 0.6688]], "relaxed_in": "r²SCAN+rVV10", "starting_structure": "a calculated one from the Alexandria database"}, "ground_state": {"method": "r²SCAN+rVV10", "program": "dft", "energy_above_hull_meV_per_atom": 38, "magnetic_order": "none"}, "notes_on_the_results": {"notes": ["The free electrons' plasma energy is 5.10 eV (6.5 along c, 6.0 along b and 0.4 along a). The plasmon is given for light polarised in the direction in which the crystal conducts best. With the transitions between bands, the lowest plasmon lies at 1.82 eV, where that polarisation's ε₁ rises through zero and ε₂, with the free electrons' part, is 3.3. With such a loss a zero counts only if its width is under a fifth of its energy, and this one's width is 0.36 eV.", "Up to 8 eV, the mean ε₂ of the transitions between bands has local peaks of 17 at 3.4 eV and 19 at 4.6 eV. For light polarised in the direction in which the crystal conducts best, the ε₂ of the transitions between bands is already over 1 at 0.3 eV, the lowest energy that is looked at, so no onset is given. It is over 1 at the plasmon, so no clear window, in which it would stay under 1, opens there.", "At 633 nm, by axis, ε is 2.8 + 3.5i along c, 9.2 + 7.8i along b and 17 + 1.0i along a. Depending on the polarisation, the reflectance runs from 18 to 38%, a contrast of 20 points.", "Between 0.5 and 5 eV, a small sphere of it in water absorbs with its most prominent peak at 1.63 eV, where its cross-section for each volume is 21 μm² per μm³ and ε is −3.6 + 3.4i for the polarisation that absorbs most. By 5 eV that cross-section has risen further, to 37. The sphere's plasmon needs ε₁ near −3.5 and a small ε₂.", "From 0.3 eV, the lowest energy that is looked at, to 1.63 eV the crystal is hyperbolic: ε₁ is negative for one polarisation and positive for another, and in both larger in size than ε₂. The loss matters least at 0.81 eV, where ε is −54 + 9.4i along c and 14 + 0.86i along a. Its upper end is set by the negative ε₁, and just beyond it ε is −3.4 + 3.4i along c."]}, "run_times": {"this_property": ["r²SCAN+rVV10 single point with independent-particle optics (6 atoms, 396 k-points, 198-point k-mesh for the optics, 67 bands, k·p interpolation between the k-points): 52 s on 4 vCPUs (Intel Xeon)."]}}